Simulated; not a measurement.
{"formula": "CuInO(PO4)", "space_group": "Pnma", "property": "infrared spectrum", "method": {"name": "r²SCAN, from the harmonic vibrations at Γ and the Born charges, with those charges from Berry phases, and with the electronic permittivity in HSE06", "program": "dft", "known_error": "In our tests of r²SCAN on 200 measured infrared and Raman lines of 41 crystals, half of the frequencies were within 1.6% and nine in ten within 7%, soft ones worst, but no intensity was compared with a measurement; none of those tests was on a magnet."}, "notes": ["In our tests HSE06's electronic permittivity was 5% below the measured one in MnO, and 7 to 25% below PBEsol+U's in four oxides.", "By symmetry, the optical modes are 13Ag + 8B1g + 13B2g + 8B3g, seen in Raman spectra alone; 15B1u + 10B2u + 15B3u, seen in infrared spectra alone; and 11Au, seen in neither.", "Only a few kinds of bond are examined in naming a mode's motion, so it may also stretch others.", "The magnetic order has less symmetry than the atoms, and the modes are averaged over its domains, so any splitting that it causes is left out.", "The lines are at their harmonic, transverse frequencies. Stability away from Γ wasn't calculated. Intensities are areas, averaged over directions and for a mole of the formula as it's written. A relative one has the largest as 100, and is null where symmetry forbids the line. Brackets give the direction of the field that is absorbed. Only the main shares of the kinetic energy are given.", "The remaining notes are on the crystal's structure and ground state.", "r²SCAN can choose the wrong magnetic order, or give one to a crystal that really has none."], "caution": "The crystal's structure or ground state is in some doubt; see the notes after the results.", "values": {"infrared_active_lines": 40, "strongest_line_cm-1": 962, "its_intensity_km_per_mol": 1217, "total_intensity_km_per_mol": 5705, "highest_polar_longitudinal_frequency_cm-1": 1184, "lines": [{"frequency_cm-1": 56, "symmetry": "Au", "relative_intensity": null, "raman_active": false, "kinetic_energy": "O 38%, In 36%, Cu 22%"}, {"frequency_cm-1": 63, "symmetry": "B3g", "relative_intensity": null, "raman_active": true, "kinetic_energy": "O 85%", "motion": "turns PO₄ groups"}, {"frequency_cm-1": 85, "symmetry": "Au", "relative_intensity": null, "raman_active": false, "kinetic_energy": "O 51%, Cu 45%"}, {"frequency_cm-1": 97, "symmetry": "Ag", "relative_intensity": null, "raman_active": true, "kinetic_energy": "In 53%, O 32%, P 15%"}, {"frequency_cm-1": 111, "symmetry": "B3u (∥ a)", "relative_intensity": 0, "raman_active": false, "kinetic_energy": "In 68%, Cu 15%"}, {"frequency_cm-1": 113, "symmetry": "B1u (∥ c)", "relative_intensity": 0, "raman_active": false, "kinetic_energy": "Cu 53%, In 39%"}, {"frequency_cm-1": 116, "symmetry": "B3g", "relative_intensity": null, "raman_active": true, "kinetic_energy": "In 68%, O 28%"}, {"frequency_cm-1": 117, "symmetry": "B1g", "relative_intensity": null, "raman_active": true, "kinetic_energy": "In 72%, O 18%"}, {"frequency_cm-1": 118, "symmetry": "B2u (∥ b)", "relative_intensity": 0, "raman_active": false, "kinetic_energy": "Cu 83%, O 16%"}, {"frequency_cm-1": 126, "symmetry": "B1g", "relative_intensity": null, "raman_active": true, "kinetic_energy": "O 90%", "motion": "turns PO₄ groups"}, {"frequency_cm-1": 129, "symmetry": "Ag", "relative_intensity": null, "raman_active": true, "kinetic_energy": "In 69%, O 31%"}, {"frequency_cm-1": 133, "symmetry": "B2u (∥ b)", "relative_intensity": 5, "raman_active": false, "kinetic_energy": "O 42%, Cu 30%, In 25%"}, {"frequency_cm-1": 133, "symmetry": "Au", "relative_intensity": null, "raman_active": false, "kinetic_energy": "Cu 41%, In 34%, O 25%"}, {"frequency_cm-1": 134, "symmetry": "B2g", "relative_intensity": null, "raman_active": true, "kinetic_energy": "In 65%, O 24%"}, {"frequency_cm-1": 143, "symmetry": "B1u (∥ c)", "relative_intensity": 0, "raman_active": false, "kinetic_energy": "O 35%, Cu 34%, In 18%"}, {"frequency_cm-1": 144, "symmetry": "Ag", "relative_intensity": null, "raman_active": true, "kinetic_energy": "In 52%, O 36%"}, {"frequency_cm-1": 145, "symmetry": "B2u (∥ b)", "relative_intensity": 1, "raman_active": false, "kinetic_energy": "O 58%, Cu 36%"}, {"frequency_cm-1": 147, "symmetry": "B3u (∥ a)", "relative_intensity": 13, "raman_active": false, "kinetic_energy": "O 58%"}, {"frequency_cm-1": 155, "symmetry": "B3u (∥ a)", "relative_intensity": 0, "raman_active": false, "kinetic_energy": "Cu 69%, O 22%"}, {"frequency_cm-1": 158, "symmetry": "Au", "relative_intensity": null, "raman_active": false, "kinetic_energy": "Cu 64%, O 30%"}, {"frequency_cm-1": 166, "symmetry": "B1u (∥ c)", "relative_intensity": 0, "raman_active": false, "kinetic_energy": "O 57%, Cu 18%"}, {"frequency_cm-1": 168, "symmetry": "B2g", "relative_intensity": null, "raman_active": true, "kinetic_energy": "O 73%, P 21%", "motion": "shifts PO₄ groups"}, {"frequency_cm-1": 174, "symmetry": "B3u (∥ a)", "relative_intensity": 1, "raman_active": false, "kinetic_energy": "In 46%, Cu 30%, O 20%"}, {"frequency_cm-1": 175, "symmetry": "B3g", "relative_intensity": null, "raman_active": true, "kinetic_energy": "O 84%", "motion": "turns PO₄ groups"}, {"frequency_cm-1": 188, "symmetry": "B1u (∥ c)", "relative_intensity": 0, "raman_active": false, "kinetic_energy": "Cu 53%, O 24%, In 18%"}, {"frequency_cm-1": 198, "symmetry": "Au", "relative_intensity": null, "raman_active": false, "kinetic_energy": "O 43%, Cu 41%"}, {"frequency_cm-1": 203, "symmetry": "B1g", "relative_intensity": null, "raman_active": true, "kinetic_energy": "O 85%"}, {"frequency_cm-1": 204, "symmetry": "B2g", "relative_intensity": null, "raman_active": true, "kinetic_energy": "In 91%"}, {"frequency_cm-1": 206, "symmetry": "B2u (∥ b)", "relative_intensity": 0, "raman_active": false, "kinetic_energy": "O 45%, Cu 43%"}, {"frequency_cm-1": 235, "symmetry": "B2g", "relative_intensity": null, "raman_active": true, "kinetic_energy": "O 83%"}, {"frequency_cm-1": 255, "symmetry": "B3u (∥ a)", "relative_intensity": 0, "raman_active": false, "kinetic_energy": "Cu 85%"}, {"frequency_cm-1": 263, "symmetry": "Ag", "relative_intensity": null, "raman_active": true, "kinetic_energy": "O 70%, P 27%", "motion": "shifts PO₄ groups"}, {"frequency_cm-1": 264, "symmetry": "Au", "relative_intensity": null, "raman_active": false, "kinetic_energy": "Cu 59%, O 35%"}, {"frequency_cm-1": 268, "symmetry": "B2u (∥ b)", "relative_intensity": 8, "raman_active": false, "kinetic_energy": "Cu 59%, O 33%"}, {"frequency_cm-1": 270, "symmetry": "B1u (∥ c)", "relative_intensity": 8, "raman_active": false, "kinetic_energy": "O 52%, In 33%"}, {"frequency_cm-1": 277, "symmetry": "B3u (∥ a)", "relative_intensity": 1, "raman_active": false, "kinetic_energy": "O 64%, In 18%"}, {"frequency_cm-1": 287, "symmetry": "Ag", "relative_intensity": null, "raman_active": true, "kinetic_energy": "O 82%", "motion": "turns PO₄ groups"}, {"frequency_cm-1": 293, "symmetry": "B1u (∥ c)", "relative_intensity": 0, "raman_active": false, "kinetic_energy": "Cu 56%, In 32%"}, {"frequency_cm-1": 294, "symmetry": "B2g", "relative_intensity": null, "raman_active": true, "kinetic_energy": "O 59%, P 23%, In 18%", "motion": "shifts PO₄ groups"}, {"frequency_cm-1": 330, "symmetry": "B3u (∥ a)", "relative_intensity": 2, "raman_active": false, "kinetic_energy": "O 47%, Cu 39%"}, {"frequency_cm-1": 332, "symmetry": "B1u (∥ c)", "relative_intensity": 21, "raman_active": false, "kinetic_energy": "O 49%, Cu 31%, P 16%"}, {"frequency_cm-1": 334, "symmetry": "B2u (∥ b)", "relative_intensity": 13, "raman_active": false, "kinetic_energy": "O 85%"}, {"frequency_cm-1": 348, "symmetry": "B1g", "relative_intensity": null, "raman_active": true, "kinetic_energy": "O 90%"}, {"frequency_cm-1": 349, "symmetry": "Au", "relative_intensity": null, "raman_active": false, "kinetic_energy": "O 83%"}, {"frequency_cm-1": 350, "symmetry": "B3g", "relative_intensity": null, "raman_active": true, "kinetic_energy": "O 87%"}, {"frequency_cm-1": 382, "symmetry": "Ag", "relative_intensity": null, "raman_active": true, "kinetic_energy": "O 93%", "motion": "stretches In–O"}, {"frequency_cm-1": 385, "symmetry": "B2g", "relative_intensity": null, "raman_active": true, "kinetic_energy": "O 94%", "motion": "stretches In–O"}, {"frequency_cm-1": 392, "symmetry": "B3g", "relative_intensity": null, "raman_active": true, "kinetic_energy": "O 88%"}, {"frequency_cm-1": 405, "symmetry": "B1g", "relative_intensity": null, "raman_active": true, "kinetic_energy": "O 86%"}, {"frequency_cm-1": 414, "symmetry": "B3u (∥ a)", "relative_intensity": 0, "raman_active": false, "kinetic_energy": "O 85%"}, {"frequency_cm-1": 414, "symmetry": "B1u (∥ c)", "relative_intensity": 16, "raman_active": false, "kinetic_energy": "O 86%"}, {"frequency_cm-1": 422, "symmetry": "B2u (∥ b)", "relative_intensity": 0, "raman_active": false, "kinetic_energy": "O 81%"}, {"frequency_cm-1": 424, "symmetry": "Au", "relative_intensity": null, "raman_active": false, "kinetic_energy": "O 80%", "motion": "bends PO₄ groups"}, {"frequency_cm-1": 452, "symmetry": "Ag", "relative_intensity": null, "raman_active": true, "kinetic_energy": "O 96%", "motion": "bends PO₄ groups"}, {"frequency_cm-1": 467, "symmetry": "B2g", "relative_intensity": null, "raman_active": true, "kinetic_energy": "O 92%", "motion": "bends PO₄ groups"}, {"frequency_cm-1": 474, "symmetry": "B1u (∥ c)", "relative_intensity": 0, "raman_active": false, "kinetic_energy": "O 91%", "motion": "bends PO₄ groups"}, {"frequency_cm-1": 475, "symmetry": "B1g", "relative_intensity": null, "raman_active": true, "kinetic_energy": "O 99%", "motion": "stretches Cu–O"}, {"frequency_cm-1": 481, "symmetry": "B3g", "relative_intensity": null, "raman_active": true, "kinetic_energy": "O 97%", "motion": "stretches Cu–O"}, {"frequency_cm-1": 483, "symmetry": "B3u (∥ a)", "relative_intensity": 8, "raman_active": false, "kinetic_energy": "O 91%", "motion": "bends PO₄ groups"}, {"frequency_cm-1": 504, "symmetry": "Au", "relative_intensity": null, "raman_active": false, "kinetic_energy": "O 86%", "motion": "stretches Cu–O"}, {"frequency_cm-1": 505, "symmetry": "B2u (∥ b)", "relative_intensity": 27, "raman_active": false, "kinetic_energy": "O 86%", "motion": "stretches Cu–O"}, {"frequency_cm-1": 541, "symmetry": "B2g", "relative_intensity": null, "raman_active": true, "kinetic_energy": "O 95%", "motion": "stretches In–O"}, {"frequency_cm-1": 543, "symmetry": "Ag", "relative_intensity": null, "raman_active": true, "kinetic_energy": "O 94%", "motion": "stretches In–O"}, {"frequency_cm-1": 549, "symmetry": "B3u (∥ a)", "relative_intensity": 13, "raman_active": false, "kinetic_energy": "O 65%, P 32%", "motion": "bends PO₄ groups"}, {"frequency_cm-1": 561, "symmetry": "B1u (∥ c)", "relative_intensity": 5, "raman_active": false, "kinetic_energy": "O 84%", "motion": "stretches In–O"}, {"frequency_cm-1": 562, "symmetry": "Ag", "relative_intensity": null, "raman_active": true, "kinetic_energy": "O 67%, P 31%", "motion": "bends PO₄ groups"}, {"frequency_cm-1": 565, "symmetry": "B1g", "relative_intensity": null, "raman_active": true, "kinetic_energy": "O 69%, P 30%", "motion": "bends PO₄ groups"}, {"frequency_cm-1": 566, "symmetry": "B3g", "relative_intensity": null, "raman_active": true, "kinetic_energy": "O 69%, P 30%", "motion": "bends PO₄ groups"}, {"frequency_cm-1": 566, "symmetry": "Au", "relative_intensity": null, "raman_active": false, "kinetic_energy": "O 65%, P 28%", "motion": "bends PO₄ groups"}, {"frequency_cm-1": 567, "symmetry": "B2u (∥ b)", "relative_intensity": 9, "raman_active": false, "kinetic_energy": "O 63%, P 31%", "motion": "bends PO₄ groups"}, {"frequency_cm-1": 571, "symmetry": "B1u (∥ c)", "relative_intensity": 0, "raman_active": false, "kinetic_energy": "O 76%, P 22%", "motion": "stretches In–O"}, {"frequency_cm-1": 573, "symmetry": "B3u (∥ a)", "relative_intensity": 11, "raman_active": false, "kinetic_energy": "O 91%", "motion": "stretches In–O"}, {"frequency_cm-1": 580, "symmetry": "B2g", "relative_intensity": null, "raman_active": true, "kinetic_energy": "O 72%, P 26%", "motion": "bends PO₄ groups"}, {"frequency_cm-1": 612, "symmetry": "Ag", "relative_intensity": null, "raman_active": true, "kinetic_energy": "O 81%, P 19%", "motion": "bends PO₄ groups"}, {"frequency_cm-1": 621, "symmetry": "B3u (∥ a)", "relative_intensity": 5, "raman_active": false, "kinetic_energy": "O 77%, P 21%", "motion": "bends PO₄ groups"}, {"frequency_cm-1": 626, "symmetry": "B1u (∥ c)", "relative_intensity": 6, "raman_active": false, "kinetic_energy": "O 82%, P 17%", "motion": "bends PO₄ groups"}, {"frequency_cm-1": 626, "symmetry": "B2g", "relative_intensity": null, "raman_active": true, "kinetic_energy": "O 80%, P 19%", "motion": "bends PO₄ groups"}, {"frequency_cm-1": 961, "symmetry": "Au", "relative_intensity": null, "raman_active": false, "kinetic_energy": "O 64%, P 36%", "motion": "stretches P–O antisymmetrically"}, {"frequency_cm-1": 962, "symmetry": "B2u (∥ b)", "relative_intensity": 100, "raman_active": false, "kinetic_energy": "O 64%, P 36%", "motion": "stretches P–O antisymmetrically"}, {"frequency_cm-1": 970, "symmetry": "B3g", "relative_intensity": null, "raman_active": true, "kinetic_energy": "O 63%, P 37%", "motion": "stretches P–O antisymmetrically"}, {"frequency_cm-1": 974, "symmetry": "Ag", "relative_intensity": null, "raman_active": true, "kinetic_energy": "O 79%, P 21%", "motion": "stretches P–O"}, {"frequency_cm-1": 974, "symmetry": "B1u (∥ c)", "relative_intensity": 32, "raman_active": false, "kinetic_energy": "O 85%", "motion": "stretches P–O"}, {"frequency_cm-1": 977, "symmetry": "B1g", "relative_intensity": null, "raman_active": true, "kinetic_energy": "O 62%, P 38%", "motion": "stretches P–O antisymmetrically"}, {"frequency_cm-1": 980, "symmetry": "B3u (∥ a)", "relative_intensity": 0, "raman_active": false, "kinetic_energy": "O 95%", "motion": "stretches P–O"}, {"frequency_cm-1": 981, "symmetry": "B2g", "relative_intensity": null, "raman_active": true, "kinetic_energy": "O 95%", "motion": "stretches P–O"}, {"frequency_cm-1": 1033, "symmetry": "Ag", "relative_intensity": null, "raman_active": true, "kinetic_energy": "O 79%, P 21%", "motion": "stretches P–O"}, {"frequency_cm-1": 1042, "symmetry": "B1u (∥ c)", "relative_intensity": 64, "raman_active": false, "kinetic_energy": "O 72%, P 28%", "motion": "stretches P–O"}, {"frequency_cm-1": 1080, "symmetry": "B3u (∥ a)", "relative_intensity": 17, "raman_active": false, "kinetic_energy": "O 64%, P 36%", "motion": "stretches P–O antisymmetrically"}, {"frequency_cm-1": 1085, "symmetry": "B2g", "relative_intensity": null, "raman_active": true, "kinetic_energy": "O 64%, P 36%", "motion": "stretches P–O antisymmetrically"}, {"frequency_cm-1": 1108, "symmetry": "Ag", "relative_intensity": null, "raman_active": true, "kinetic_energy": "O 62%, P 38%", "motion": "stretches P–O antisymmetrically"}, {"frequency_cm-1": 1112, "symmetry": "B3u (∥ a)", "relative_intensity": 60, "raman_active": false, "kinetic_energy": "O 65%, P 35%", "motion": "stretches P–O antisymmetrically"}, {"frequency_cm-1": 1121, "symmetry": "B2g", "relative_intensity": null, "raman_active": true, "kinetic_energy": "O 61%, P 39%", "motion": "stretches P–O antisymmetrically"}, {"frequency_cm-1": 1141, "symmetry": "B1u (∥ c)", "relative_intensity": 17, "raman_active": false, "kinetic_energy": "O 62%, P 38%", "motion": "stretches P–O antisymmetrically"}]}, "structure": {"cell": {"a": 7.84, "b": 6.645, "c": 7.277}, "sites": [["Cu", "4a", 0, 0, 0], ["In", "4c", 0.1774, 0.25, 0.2874], ["P", "4c", 0.3951, 0.25, 0.8583], ["O", "4c", 0.0681, 0.25, 0.5489], ["O", "4c", 0.2457, 0.25, 0.9925], ["O", "4c", 0.4319, 0.25, 0.3762], ["O", "8d", 0.1215, 0.563, 0.2308]], "relaxed_in": "r²SCAN", "starting_structure": "a measured one from the Crystallography Open Database"}, "ground_state": {"method": "r²SCAN", "program": "dft", "energy_above_hull_meV_per_atom": 15, "magnetic_order": "antiferromagnetic"}, "notes_on_the_results": {"notes": ["The Born charges, as means over directions and each element's atoms, are 1.94 for Cu, 3.46 for In, 3.91 for P and −1.86 for O. A line's dipole needn't follow from the mean Born charges, since their principal values run from 1.32 to 2.40 for Cu and from −3.18 to −1.00 for O.", "The remaining notes are on the crystal's structure and ground state.", "Without a U, the gap in r²SCAN of a compound with moments on an open d shell can be several times too narrow."]}, "run_times": {"this_property": ["r²SCAN finite-difference Γ-point phonons with their ground state (64 atoms, 24 k-points, spin-polarised): 62 min on 16 vCPUs (AMD EPYC).", "r²SCAN single point with Berry-phase polarisation, 59 runs (64 atoms, 45 k-points, spin-polarised): 45 s to 3.9 min each on 16 vCPUs, summing to 2.0 h.", "HSE06 single point (64 atoms, 8 k-points, spin-polarised): 2.1 min on 16 vCPUs (AMD EPYC).", "HSE06 DFPT permittivity and Born charges with their ground state (64 atoms, 8 k-points, further k-points of its own for the field's response, spin-polarised): 18 min on 32 vCPUs (AMD EPYC).", "Together these used 58 vCPU-hours."]}}